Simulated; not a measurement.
{"formula": "AuScSnS3", "space_group": "Cmcm", "property": "electric field gradients and quadrupole couplings", "method": {"name": "r²SCAN", "program": "dft", "known_error": "These runs use's own PAW data, which differ from the ground state's."}, "notes": ["The gradients are for atoms at rest. Vzz is the tensor's principal value of largest size. A coupling is the size of eQVzz/h, for the isotope's tabulated quadrupole moment Q (Stone, IAEA, INDC(NDS)-0833, 2021). A site's number counts its element's sites in the structure's order.", "Spin–orbit coupling is left out, which can move the gradients at and beside Au and Sn. In our tests it moved some heavy elements' by next to nothing, and Bi's in Bi₂Se₃ by over half."], "values": {"sites": {"Au": {"Vzz_1e21_V_per_m2": -41.9, "asymmetry": 0.03, "Vzz_axis": "along c (towards a neighbouring S)", "isotope": "197Au", "quadrupole_coupling_size_MHz": 555, "highest_NQR_line_MHz": 277}, "Sc": {"Vzz_1e21_V_per_m2": 2.26, "asymmetry": 0.08, "isotope": "45Sc", "quadrupole_coupling_size_MHz": 12.0, "highest_NQR_line_MHz": 2.58}, "Sn": {"Vzz_1e21_V_per_m2": 12.9, "asymmetry": 0.71}, "S1": {"Vzz_1e21_V_per_m2": -5.21, "asymmetry": 0.2, "isotope": "33S", "quadrupole_coupling_size_MHz": 8.75, "highest_NQR_line_MHz": 4.4}, "S2": {"Vzz_1e21_V_per_m2": 10.1, "asymmetry": 0.27, "isotope": "33S", "quadrupole_coupling_size_MHz": 17.0, "highest_NQR_line_MHz": 8.6}}}, "structure": {"cell": {"a": 3.824, "b": 14.033, "c": 10.024}, "sites": [["Au", "4c", 0, 0.3418, 0.25], ["Sc", "4a", 0, 0, 0], ["Sn", "4c", 0, 0.6839, 0.25], ["S", "4c", 0, 0.0511, 0.25], ["S", "8f", 0, 0.3751, 0.0217]], "relaxed_in": "r²SCAN", "starting_structure": "a calculated one from the Open Quantum Materials Database"}, "ground_state": {"method": "r²SCAN", "program": "dft", "energy_above_hull_meV_per_atom": 39, "magnetic_order": "none"}, "notes_on_the_results": {"notes": ["By Löwdin's projections in the DFT code, Au's d orbitals hold 9.62 electrons, and dxy + dx²−y² − (dxz + dyz)/2 − dz² is +0.18, with z along the axis of Vzz. These counts move charge from anions to cations, so they compare only between sites with like neighbours, and to about 0.03 electron. A positive imbalance makes Vzz more positive, but uneven p orbitals, which aren't counted, often outweigh it.", "The gradient at Au is less sure than the known error says. Those of linear gold(I) were 11 to 38% too small, and those of square-planar gold(III) up to 1.9 mm/s off, most of all where the measured one is near zero.", "The remaining notes are on the crystal's structure and ground state.", "At its size, the gap in r²SCAN is typically 20 to 40% too narrow, by our tests, and can be under half the real one."]}, "run_times": {"this_property": ["r²SCAN single point with electric field gradients (12 atoms, 144 k-points): 25 s on 4 vCPUs (Intel Xeon).", "r²SCAN single point (12 atoms, 144 k-points): 20 s on 4 vCPUs (AMD EPYC).", "Together these used 3.0 vCPU-minutes."]}}